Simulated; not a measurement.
{"formula": "CeErS3", "space_group": "P2_1/m", "property": "band gap", "method": {"name": "HSE06, without phonons or spin–orbit coupling", "program": "our DFT code", "known_error": "We have no test on such magnets, and in our tests on 44 magnetic insulators of 3d metals HSE06 missed the measured gap by 0.7 eV on average."}, "notes": ["Real 4f levels can lie within the gap, and absorb light below it.", "The remaining notes are on the crystal's structure and ground state.", "Er is calculated as trivalent, with its 4f electrons held in the core, so their moment and levels are left out. Its PAW file is pslibrary's, regenerated with an added f projector that was set by agreement with VASP.", "r²SCAN leaves the 4f electron of trivalent Ce at the Fermi level, which can make an insulator a metal. A partly filled 4f shell has several states in r²SCAN, and a calculation can end in one that is up to 0.1 eV per atom above the lowest.", "r²SCAN can choose the wrong magnetic order, or give one to a crystal that really has none."], "caution": "The crystal's structure or ground state is in some doubt; see the notes after the results.", "structure": {"cell": {"a": 11.022, "b": 3.965, "c": 21.53, "beta": 101.28}, "sites": [["Ce", "2e", 0.0901, 0.25, 0.3636], ["Ce", "2e", 0.2001, 0.25, 0.0374], ["Ce", "2e", 0.3084, 0.25, 0.2334], ["Ce", "2e", 0.6972, 0.25, 0.2666], ["Er", "2e", 0.0303, 0.25, 0.8509], ["Er", "2e", 0.1798, 0.25, 0.546], ["Er", "2e", 0.4464, 0.25, 0.9167], ["Er", "2e", 0.5225, 0.25, 0.5875], ["S", "2e", 0.037, 0.25, 0.2295], ["S", "2e", 0.1253, 0.25, 0.6631], ["S", "2e", 0.2545, 0.25, 0.8237], ["S", "2e", 0.3641, 0.25, 0.4646], ["S", "2e", 0.4538, 0.25, 0.1346], ["S", "2e", 0.494, 0.25, 0.7201], ["S", "2e", 0.6436, 0.25, 0.0137], ["S", "2e", 0.6578, 0.25, 0.4016], ["S", "2e", 0.7482, 0.25, 0.6732], ["S", "2e", 0.795, 0.25, 0.8647], ["S", "2e", 0.9142, 0.25, 0.5367], ["S", "2e", 0.9421, 0.25, 0.0564]], "relaxed_in": "r²SCAN", "starting_structure": "a calculated one from the Materials Project"}, "values": {"band_gap_eV": 1.36, "gap_type": "direct", "valence_top_at": "Γ", "conduction_bottom_at": "Γ", "least_direct_gap_eV": 1.36}, "measured": ["Measured on CeErS3 (Pnma): band gap 1.3 eV (diffuse reflectance).", "Measured on CeErS3 (Pnma): optical gap 1.3 eV (roughly, at an unstated temperature, by diffuse reflectance)."], "ground_state": {"method": "r²SCAN", "program": "our DFT code", "energy_above_hull_meV_per_atom": 2, "band_gap_eV": 0.07, "magnetic_order_without_the_4f_moments_of_Er": "ferromagnetic", "kind_of_order_is_decided_in_this_method": false}, "notes_on_the_results": {"notes": ["Both edges belong to the majority spin.", "The remaining notes are on the crystal's structure and ground state.", "The magnetic order is undecided, since the lowest states are too close to rank with confidence.", "A distortion to a lower symmetry shifts atoms by up to 0.03 Å, which is averaged out in the structure that is given."]}, "run_times": {"this_property": ["Our DFT code, HSE06 single point with band energies, with its SCF unconverged, 2 runs (40 atoms, 6 k-points, bands at 6 k-points, spin-polarised): 2.6 to 4.7 min each on 32 vCPUs (AMD EPYC).", "Our DFT code, PBEsol+U single point, with its SCF unconverged, 2 runs (40 atoms, 6 k-points, spin-polarised): 5.9 to 11 min each on 4 vCPUs (AMD EPYC).", "Our DFT code, PBEsol+U single point (40 atoms, 6 k-points, spin-polarised): 19 min on 16 vCPUs (AMD EPYC).", "Our DFT code, PBEsol+U single point (40 atoms, 6 k-points, spin-polarised): 3.6 min on 4 vCPUs (AMD EPYC).", "Our DFT code, PBEsol+U search for the lowest filling of the orbitals (40 atoms, 6 k-points, spin-polarised, light settings): 4.0 min on 16 vCPUs (AMD EPYC).", "Our DFT code, HSE06 single point with band energies (40 atoms, 6 k-points, bands at 6 k-points, spin-polarised): 55 min on 32 vCPUs (AMD EPYC).", "Together these used 41 vCPU-hours."]}}